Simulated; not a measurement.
{"formula": "NiRh4", "space_group": "I4/m", "property": "magnetic moments under pressure", "method": {"name": "r²SCAN, from cells of slightly less and more volume with the shape and atoms relaxed, at 0 K", "program": "dft", "known_error": "In our tests of r²SCAN on three strongly magnetic metals, the net moment's fall with pressure was within 12% of the measured one in two of them, but three times too small in YFe₂, and in 29 crystals whose d ln m/d ln V was 1 or more, another meta-GGA found no magnetic order in half, and typically differed by a factor of two in the rest."}, "notes": ["The remaining notes are on the crystal's structure and ground state.", "r²SCAN can give a metal moments that are too large, or that the real one lacks, and can choose the wrong order."], "structure": {"cell": {"a": 5.938, "c": 3.744}, "sites": [["Ni", "2a", 0, 0, 0], ["Rh", "8h", 0.2023, 0.3984, 0]], "relaxed_in": "r²SCAN", "starting_structure": "a calculated one from the Alexandria database"}, "values": {"log_moment_slope_with_log_volume": 4.17, "hydrostatic_bulk_modulus_GPa": 258}, "ground_state": {"method": "r²SCAN", "program": "dft", "energy_above_hull_meV_per_atom": 26, "magnetic_order": "ferromagnetic"}, "notes_on_the_results": {"notes": ["With 2% less and more volume (steps of 0.02 in ln V), and the shape and atoms relaxed, in the same magnetic order, the pressure changes by +5.44 and −4.89 GPa, which is a bulk modulus of 258 GPa. Each 1% of volume changes a by 0.34% and c by 0.33%.", "The integral of the spin density's size, which is 0.39 μB per atom, changes by −7.95% when squeezed and by +8.75% when stretched, so d ln m/d ln V is 4.17. The net moment changes by −0.136 and +0.150 μB per formula unit."]}, "run_times": {"this_property": ["r²SCAN relaxation in a fixed cell, 5 runs (5 atoms, 1,296 k-points, spin-polarised): from 11 s (1 step) to 17 s (3 steps) on 16 vCPUs (AMD EPYC), summing to 71 s."]}}